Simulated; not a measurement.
{"material": "amorphous SiO₂/largely crystalline HfO₂ with an oxide layer of 75% Sr and 25% Ca", "family": "dipole layers between amorphous silica and largely crystalline hafnia", "design": {"dopant": "Sr", "codopant": "Ca", "share": 25}, "added_cations_1e14_per_cm2": {"Ca": 1.81, "Sr": 5.44}, "method": "Learned potentials made this structure. NEP89 quenched the two films, and PET-MAD relaxed them, and then, with every mass set to 25 u, melted the middle of the stack at 5000 K, held it at 3200 K for 4.5 ps, cooled it to 1400 K in 9 ps and then to 100 K, and relaxed it. r²SCAN at 500 eV (PAW, Γ point, dipole correction) then relaxed it for up to 12 steps, towards 0.12 eV/Å. Atoms tagged 0 stayed where the potentials put them, and those tagged 2 moved as one body. The undoped stacks' and crystalline oxides' values were calculated beforehand in the DFT code, with the same PAW files. A threshold shift is the vacuum step of a blank, which is the same stack with a layer of HfO₂, less this stack's.", "check_against_measurements": "This method missed its check: for six elements, differences between mean shifts were 0.32 V off, where 0.25 was allowed and predicting no change gives 0.44. That supports a large change's direction, and not its size. The other quantities are unchecked. No measured shift was compared for Ca. Measured with Sr alone, in other stacks: the most negative of five caps of unknown dose (Kirsch et al., Applied Physics Letters, 2008), whose shifts were 0.25 to 0.6 V in size (Sivasubramani et al., VLSI Symposium 2007).", "limits": "There is no silicon channel, gate metal or fixed charge, and the layer was put at the interface by hand. The potentials have no explicit long-range electrostatics. PET-MAD's energies favour large dipoles more than r²SCAN's do, so it probably exaggerates differences between layers. The slab's free faces can set its gap. The melt's height is fixed by an assumed volume for each oxide, which the added thickness mostly repeats.", "note": "This is one small glass. Its step scatters from glass to glass by 0.6 to 1.2 V, depending on the layer, so only the mean of many is a prediction. A state's shares are as the DFT code divides it among the atoms, and another division would give other shares.", "zero_of_the_shifts": "The blank only adds HfO₂ to HfO₂, which should shift nothing, yet its vacuum step lies 0.26 ± 0.05 V from that of the stack with no layer, for an unknown cause. So the zero of these shifts is unsure by about that much, and those from the blank were mostly more negative than the measured ones.", "threshold_shift_of_all_cells_V": {"mean": -1.085, "standard_error": 0.088, "cells": 127, "mean_from_the_stack_with_no_layer": -0.816}, "r2SCAN": {"vacuum_step_hafnia_less_silica_eV": -1.026, "slab_gap_eV": 3.609, "highest_filled_state_shares": {"O": 0.95, "Si": 0.04, "Hf": 0.0, "Ca": 0.0, "Sr": 0.01}, "lowest_empty_state_shares": {"O": 0.42, "Si": 0.0, "Hf": 0.53, "Ca": 0.0, "Sr": 0.04}, "threshold_shift_V": -0.533, "largest_force_left_eV_per_angstrom": 0.091, "dopants": {"Ca": {"effective_coordination_number": 5.51, "oxygen_bond_angstrom": 2.383, "share_of_its_oxygens_on_Si": 0.58, "share_of_its_oxygens_on_Hf": 0.5}, "Sr": {"effective_coordination_number": 4.72, "oxygen_bond_angstrom": 2.49, "share_of_its_oxygens_on_Si": 0.76, "share_of_its_oxygens_on_Hf": 0.4}}, "Si_O_Si_bridges": 41, "oxygens_on_one_Si": 14, "O_O_bonds": 0}, "structure_from_the_learned_potentials": {"cell_angstrom": [10.5, 10.5, 29.0], "elements": "O O Si O O O O Si Si O O Si O O O Si O O Si Si Si O O Si O O O Si O O Si Si O O O O O Si Si O O O Si Si O O Si O O Si O O O O O O O O O Si O Si Si O O O O Si Si O O Si O Hf O Hf O Hf Hf O O Hf Hf O O O O Hf O O O O O O O Hf O Hf O Hf O Hf O O Hf O O Hf O O O Hf O Hf O O O O O Hf O O O Hf O O O O Hf Hf O Hf Hf Hf O O O Hf O O O O O Hf O Ca Sr Sr Sr O O O O Sr O O Sr Sr O Ca", "tags": "0111010001010011100100100000110011000100101011101110101000011010111101111122111211212222112221121111121221112222222211111211121212211212222112221111111111111111", "positions_angstrom": [[2.293, 9.936, 7.209], [7.092, 0.542, 10.732], [5.217, 7.996, 12.098], [2.644, 5.971, 10.405], [10.026, 10.475, 7.414], [7.261, 0.398, 15.721], [7.614, 9.796, 6.105], [3.198, 8.731, 6.614], [0.568, 2.601, 8.682], [4.013, 1.473, 12.867], [9.346, 1.275, 5.317], [3.963, 0.315, 11.766], [1.461, 1.271, 8.69], [9.196, 4.045, 5.448], [6.498, 2.984, 11.32], [6.408, 6.651, 9.777], [6.452, 7.591, 13.024], [6.15, 9.936, 8.261], [1.002, 10.329, 8.108], [5.364, 4.144, 11.578], [3.392, 6.002, 7.49], [3.493, 7.612, 7.767], [5.098, 4.41, 13.117], [0.441, 7.893, 5.814], [5.853, 1.203, 6.299], [0.282, 7.858, 7.456], [1.754, 5.787, 7.557], [6.083, 5.442, 6.756], [7.973, 7.018, 9.892], [4.568, 0.515, 10.252], [0.398, 6.431, 8.266], [9.341, 2.633, 6.238], [6.014, 5.308, 10.625], [3.895, 3.719, 10.903], [2.081, 8.043, 5.542], [0.166, 2.857, 7.14], [4.703, 9.292, 6.132], [2.942, 4.492, 9.801], [6.062, 10.117, 6.644], [10.09, 9.16, 5.233], [1.849, 5.555, 12.872], [6.029, 2.026, 8.76], [2.424, 6.679, 11.884], [9.2, 10.286, 6.009], [0.863, 9.467, 9.525], [1.611, 3.713, 9.368], [1.188, 9.546, 11.115], [9.614, 5.577, 7.67], [10.494, 10.354, 11.983], [7.311, 1.708, 11.917], [9.778, 2.48, 9.537], [6.267, 6.156, 8.199], [3.909, 7.099, 12.418], [4.55, 5.86, 6.289], [2.434, 10.49, 11.444], [10.116, 6.56, 5.302], [7.469, 5.895, 5.983], [5.995, 3.833, 6.76], [8.076, 2.392, 7.217], [5.979, 0.541, 9.508], [4.804, 9.553, 12.395], [9.087, 5.544, 6.094], [10.217, 1.362, 12.681], [3.85, 4.76, 8.46], [9.474, 7.416, 12.151], [9.072, 5.041, 11.165], [5.54, 7.842, 10.452], [9.273, 6.585, 10.825], [6.465, 2.39, 7.242], [8.904, 2.026, 11.938], [0.094, 6.651, 9.801], [7.718, 9.491, 16.3], [6.346, 9.643, 20.084], [8.119, 0.293, 19.668], [4.591, 0.4, 21.758], [8.083, 1.662, 23.337], [9.11, 8.931, 15.734], [6.236, 8.21, 18.33], [4.522, 5.806, 19.639], [6.329, 2.813, 23.766], [4.462, 7.224, 18.077], [2.852, 8.434, 18.55], [9.829, 4.248, 22.234], [9.854, 9.682, 20.081], [4.59, 5.65, 21.752], [9.836, 0.371, 23.711], [1.08, 0.405, 21.753], [4.585, 6.909, 23.334], [6.418, 2.839, 16.294], [2.846, 7.139, 20.083], [9.839, 8.063, 23.764], [8.086, 8.378, 21.95], [4.588, 8.377, 21.945], [4.569, 9.75, 18.106], [6.189, 4.406, 20.049], [4.584, 1.662, 23.337], [1.373, 2.047, 18.441], [1.117, 5.902, 19.586], [9.605, 1.62, 19.455], [6.159, 3.291, 18.232], [9.55, 2.402, 16.585], [1.081, 1.662, 23.335], [6.275, 6.914, 19.918], [1.08, 3.129, 21.944], [1.082, 6.913, 23.33], [4.228, 2.137, 18.609], [9.921, 4.392, 20.109], [9.975, 3.288, 18.362], [6.34, 0.372, 23.708], [4.583, 3.124, 21.942], [2.832, 5.62, 23.696], [9.836, 9.5, 22.237], [8.079, 5.655, 21.753], [2.832, 4.243, 22.231], [8.08, 3.128, 21.946], [1.074, 5.653, 21.75], [6.914, 1.388, 13.427], [2.83, 10.031, 20.063], [2.837, 4.511, 19.992], [8.104, 2.282, 15.157], [2.819, 2.669, 15.964], [2.833, 8.06, 23.762], [6.605, 1.591, 19.286], [4.756, 0.507, 19.602], [9.837, 6.843, 19.678], [6.334, 5.62, 23.71], [7.936, 9.697, 17.969], [6.333, 8.062, 23.767], [2.823, 3.404, 17.791], [6.339, 9.495, 22.239], [8.091, 0.404, 21.755], [0.929, 0.439, 19.584], [8.083, 5.81, 19.577], [6.332, 4.247, 22.236], [8.079, 4.164, 18.252], [9.831, 2.814, 23.764], [2.833, 0.371, 23.704], [8.085, 6.91, 23.338], [2.832, 2.812, 23.762], [1.438, 7.178, 17.97], [1.258, 9.827, 17.958], [1.085, 8.38, 21.94], [9.83, 5.621, 23.706], [2.836, 9.496, 22.237], [9.638, 1.013, 14.179], [9.899, 8.172, 17.846], [5.013, 1.117, 15.062], [6.422, 5.737, 14.678], [8.073, 3.873, 9.497], [1.588, 8.079, 11.694], [7.833, 6.978, 17.965], [1.044, 4.545, 17.954], [0.875, 2.443, 12.88], [8.459, 9.144, 13.273], [8.204, 4.091, 14.453], [6.456, 8.462, 16.254], [10.12, 4.704, 13.148], [0.87, 1.004, 15.964], [4.581, 4.587, 17.89], [2.894, 3.435, 13.243]]}, "structure_after_r2SCAN": {"cell_angstrom": [10.5, 10.5, 29.0], "elements": "O O Si O O O O Si Si O O Si O O O Si O O Si Si Si O O Si O O O Si O O Si Si O O O O O Si Si O O O Si Si O O Si O O Si O O O O O O O O O Si O Si Si O O O O Si Si O O Si O Hf O Hf O Hf Hf O O Hf Hf O O O O Hf O O O O O O O Hf O Hf O Hf O Hf O O Hf O O Hf O O O Hf O Hf O O O O O Hf O O O Hf O O O O Hf Hf O Hf Hf Hf O O O Hf O O O O O Hf O Ca Sr Sr Sr O O O O Sr O O Sr Sr O Ca", "tags": "0111010001010011100100100000110011000100101011101110101000011010111101111122111211212222112221121111121221112222222211111211121212211212222112221111111111111111", "positions_angstrom": [[2.293, 9.936, 7.209], [7.074, 0.447, 10.645], [5.141, 7.871, 12.06], [2.644, 5.918, 10.406], [10.026, 10.475, 7.414], [7.18, -0.44, 15.277], [7.614, 9.796, 6.105], [3.198, 8.731, 6.614], [0.568, 2.601, 8.682], [4.03, 1.38, 12.745], [9.346, 1.275, 5.317], [3.941, 0.211, 11.675], [1.461, 1.271, 8.69], [9.196, 4.045, 5.448], [6.448, 2.868, 11.326], [6.38, 6.554, 9.799], [6.396, 7.44, 12.927], [6.15, 9.936, 8.261], [1.002, 10.329, 8.108], [5.313, 4.032, 11.558], [3.392, 6.002, 7.49], [3.493, 7.612, 7.767], [5.034, 4.323, 13.084], [0.441, 7.893, 5.814], [5.853, 1.203, 6.299], [0.282, 7.858, 7.456], [1.754, 5.787, 7.557], [6.083, 5.442, 6.756], [7.945, 6.892, 9.986], [4.52, 0.444, 10.169], [0.398, 6.431, 8.266], [9.341, 2.633, 6.238], [5.988, 5.183, 10.6], [3.862, 3.62, 10.855], [2.081, 8.043, 5.542], [0.166, 2.857, 7.14], [4.703, 9.292, 6.132], [2.936, 4.454, 9.785], [6.062, 10.117, 6.644], [10.09, 9.16, 5.233], [1.786, 5.404, 12.84], [6.029, 2.026, 8.76], [2.357, 6.563, 11.895], [9.2, 10.286, 6.009], [0.923, 9.38, 9.45], [1.592, 3.715, 9.345], [1.176, 9.416, 11.044], [9.614, 5.577, 7.67], [10.43, 10.228, 11.768], [7.268, 1.572, 11.849], [9.779, 2.44, 9.532], [6.267, 6.156, 8.199], [3.816, 7.038, 12.453], [4.55, 5.86, 6.289], [2.413, 10.343, 11.441], [10.116, 6.56, 5.302], [7.469, 5.895, 5.983], [5.995, 3.833, 6.76], [8.076, 2.392, 7.217], [5.948, 0.526, 9.466], [4.779, 9.456, 12.346], [9.087, 5.544, 6.094], [10.158, 1.178, 12.554], [3.85, 4.76, 8.46], [9.484, 7.191, 12.222], [9.115, 4.872, 11.162], [5.448, 7.721, 10.419], [9.283, 6.426, 10.864], [6.465, 2.39, 7.242], [8.843, 1.923, 11.894], [0.065, 6.599, 9.804], [7.468, 8.655, 15.962], [6.1, 8.693, 19.761], [7.881, -0.637, 19.364], [4.33, -0.567, 21.443], [7.822, 0.695, 23.022], [8.8, 7.963, 15.384], [5.975, 7.315, 18.026], [4.27, 4.902, 19.341], [6.068, 1.846, 23.451], [4.217, 6.314, 17.761], [2.59, 7.502, 18.215], [9.568, 3.281, 21.92], [9.592, 8.715, 19.754], [4.33, 4.683, 21.438], [9.575, -0.595, 23.396], [0.819, -0.562, 21.439], [4.324, 5.943, 23.019], [6.201, 1.949, 16.085], [2.582, 6.209, 19.754], [9.578, 7.096, 23.449], [7.826, 7.411, 21.636], [4.327, 7.41, 21.631], [4.303, 8.848, 17.785], [5.94, 3.486, 19.772], [4.323, 0.695, 23.022], [1.143, 1.126, 18.221], [0.844, 4.986, 19.273], [9.374, 0.68, 19.245], [5.901, 2.363, 18.002], [9.332, 1.434, 16.448], [0.82, 0.696, 23.021], [6.027, 5.999, 19.603], [0.819, 2.162, 21.629], [0.822, 5.946, 23.016], [3.996, 1.222, 18.374], [9.669, 3.495, 19.836], [9.755, 2.341, 18.149], [6.079, -0.595, 23.394], [4.322, 2.157, 21.627], [2.572, 4.653, 23.381], [9.575, 8.533, 21.923], [7.818, 4.689, 21.439], [2.571, 3.276, 21.917], [7.82, 2.162, 21.631], [0.814, 4.686, 21.436], [6.842, 1.063, 13.287], [2.571, 9.057, 19.749], [2.575, 3.575, 19.693], [7.942, 1.732, 15.009], [2.636, 1.822, 15.769], [2.572, 7.093, 23.447], [6.357, 0.637, 18.989], [4.507, -0.437, 19.3], [9.553, 5.918, 19.309], [6.073, 4.653, 23.395], [7.692, 8.819, 17.627], [6.072, 7.095, 23.453], [2.589, 2.508, 17.6], [6.078, 8.528, 21.925], [7.83, -0.562, 21.44], [0.672, -0.526, 19.284], [7.814, 4.88, 19.25], [6.071, 3.28, 21.922], [7.837, 3.213, 18.01], [9.57, 1.847, 23.449], [2.572, -0.596, 23.39], [7.824, 5.943, 23.023], [2.571, 1.845, 23.447], [1.175, 6.25, 17.643], [0.999, 8.915, 17.624], [0.825, 7.413, 21.625], [9.569, 4.654, 23.391], [2.576, 8.529, 21.922], [9.559, 0.612, 13.97], [9.64, 7.257, 17.486], [4.877, 0.346, 14.79], [6.552, 5.564, 14.589], [8.04, 3.793, 9.505], [1.519, 7.962, 11.677], [7.515, 6.025, 17.583], [0.788, 3.622, 17.673], [0.806, 2.249, 12.826], [8.319, 8.998, 13.046], [8.186, 3.59, 14.516], [6.153, 7.684, 15.961], [10.059, 4.487, 13.21], [0.739, 0.195, 15.716], [4.336, 3.677, 17.648], [2.854, 3.218, 13.234]]}, "run_times": ["melt and quench of 2 cells with the learned potential PET-MAD, 64 runs (160 atoms): 2,532 to 5,174 s each on 4 vCPUs (AMD EPYC, Intel Xeon).", "r²SCAN relaxation, 127 runs (160 atoms): 103 to 1,049 s each on 16 vCPUs (AMD EPYC, Intel Xeon).", "HSE06 single point, 4 runs (160 atoms): 415 to 643 s each on 16 vCPUs (AMD EPYC)."]}